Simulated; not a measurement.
{"formula": "KAu(IO3)4", "space_group": "C2", "property": "point defect", "of": {"defect": "O vacancy", "site": ["O", "4c", 0.0263, 0.4297, 0.1983]}, "method": {"name": "r²SCAN supercell at one k-point, searched from several starting structures in PBEsol, corrected for its size, and set against HSE06's band edges", "program": "VASP 6.6.1, with our DFT code for the band edges and the permittivity, and pydefect 0.10.1 for the correction", "known_error": "Seven anion vacancies' levels were 0.6 eV from measured ones on average; formation energies were 0.5 eV off for Schottky and Frenkel pairs, nearly all in halides, and a like calculation of neutral oxygen vacancies was 0.8 eV off."}, "notes": ["The remaining notes are on the crystal's structure and ground state.", "In our tests on compounds of Rh, Ir, Pd, Pt or Au with oxygen or a halogen, the gap in r²SCAN was typically 30 to 50% narrower than HSE06's, which may itself be too wide."], "caution": "Some of these results are doubtful; see the notes after them.", "structure": {"cell": {"a": 13.477, "b": 5.485, "c": 8.373, "beta": 108.96}, "sites": [["K", "2a", 0, -0.008, 0], ["Au", "2b", 0, 0.8187, 0.5], ["I", "4c", 0.1533, 0.506, 0.3423], ["I", "4c", 0.1786, 0.5553, 0.8341], ["O", "4c", 0.0263, 0.4297, 0.1983], ["O", "4c", 0.1029, 0.8366, 0.7308], ["O", "4c", 0.1177, 0.82, 0.4043], ["O", "4c", 0.15, 0.3466, 0.5291], ["O", "4c", 0.1984, 0.1473, 0.1888], ["O", "4c", 0.1962, 0.6819, 0.0409]], "relaxed_in": "r²SCAN", "starting_structure": "a calculated one from the Materials Project"}, "values": {"host_band_gap_eV": 3.74, "stable_charges": [2, 1, 0], "further_charges_may_be_stable": true, "transition_levels": [{"charges": "+2/+1", "above_valence_band_eV": 1.68, "below_conduction_band_eV": 2.06}, {"charges": "+1/0", "above_valence_band_eV": 1.72, "below_conduction_band_eV": 2.01}], "formation_energy_with_fermi_level_at_valence_band_top_eV": {"+2": -2.08, "+1": -0.4, "0": 1.33}, "formation_energy_with_fermi_level_in_mid_gap_eV": 1.33, "growth_for_these_energies": {"chemical_potentials_from_elements_at_0_K_eV": {"O": 0.0}, "in_equilibrium_with": ["solid K₂Au(IO₃)₅ from the Materials Project", "solid Au₂O₃ from the Materials Project"]}, "unpaired_electrons": {"+2": 0, "+1": 1, "0": 0}, "capture_of_a_carrier": {"charge_before": 1, "captures": "electron", "zero_phonon_line_eV": 2.01, "relaxation_energy_eV": 0.86, "mean_phonon_energy_meV": 47, "huang_rhys_factor": 18.3, "classical_barrier_to_nonradiative_capture_eV": 0.39, "emission_peak_if_radiative_eV": 1.16, "emission_width_at_300_K_eV": 0.56}}, "ground_state": {"method": "r²SCAN", "program": "our DFT code", "energy_above_hull_meV_per_atom": 0, "magnetic_order": "none"}, "notes_on_the_results": {"notes": ["Charges from +2 to 0 were calculated, in a supercell of 72 atoms whose images lie 10.0 Å apart. There, at one mean-value k-point, away from Γ, VASP relaxed eight defect structures with PBEsol, and then, with r²SCAN, the best at each charge that the defect held. A relaxation stops, often at its first step in the second functional, once it is predicted to gain under 4 meV more in the first or 8 meV in the second, and that gain is counted. One that runs out of steps may have up to 50 meV left. The size correction (after Kumagai and Oba) uses a static permittivity of 6.8 to 11.2 by axis. Of two sites it is on the one that is lowest at a charge of +2, by 0.23 eV in PBEsol. Its other charges were started only there, and on another site its levels may differ. Of the six sites that O has, only three were calculated.", "Aligned by the mean electrostatic potential, HSE06's valence-band top lies 0.69 eV below r²SCAN's, and its conduction-band bottom 0.44 eV above r²SCAN's, whose gap is 2.61 eV with the supercell's settings. These values leave out spin–orbit coupling, which widens the ground state's gap by 0.02 eV. Unless it is said below, a deep level stays put while those edges move, so its depth changes by that edge's shift.", "At a charge of +2, one I atom nearby moves 1.0 Å away from the site, and then has 3 O at 1.79 to 1.98 Å. At a charge of +1, with one unpaired electron and 88% of the atoms' spin on one I and two O, its nearest I (at first 1.79 Å away) moves about 0.25 Å outwards. At a charge of 0, its nearest I (at first 1.79 Å away) moves by under 0.05 Å on average.", "By these energies the crystal can't form from I₂ and O₂ at 1000 K and 1 bar (−1.06 eV for I and −1.10 eV for O), so the growth that needs the least of those gases is taken, whether or not it is the best.", "At a charge of +1 the defect can capture an electron from the conduction-band bottom, which frees 2.01 eV. The atoms then move, by 4.4 amu^½ Å in mass-weighted distance, and give 0.86 eV to phonons, so the emission peaks at 1.16 eV. Of that relaxation, 0.23 eV is the correction for the cell's size, mostly for the ions' polarisation beyond it. The motion and its forces are only those within the cell. By the forces that set off that motion, the phonons' mean energy is 47 meV, and so the Huang–Rhys factor is 18. That makes the band 0.47 eV wide at half its height in the cold, and 0.56 eV at 300 K. The two states' parabolas cross 0.39 eV up, which is the classical barrier to capture without light. Any error in HSE06's gap passes into these energies. Stiff modes rule the phonons' mean energy, so the Huang–Rhys factor is a lower bound. The electron is taken from its band's edge, though by this method it first traps itself in this crystal, by 0.88 eV, which would lower the zero-phonon line by as much. In our tests in GaN, this method's emission peaks were 0.15 to 0.9 eV too low.", "It didn't settle on every site, so a lower one may have been missed. No run was made at a negative charge, since the search stops where PBEsol shows no level of the defect's own for more electrons, so such a state isn't ruled out.", "With the Fermi level less than 1.04 eV above the valence-band top its energy is below zero, so it would form until it had pushed the Fermi level back.", "The charge +1 is stable by only 0.02 eV, which is within this method's error, so it may not be stable at all. Only the nearest neighbours are listed, so longer bonds may be left out. HSE06 often makes so wide a gap too narrow, by a few tenths of an eV or, in the widest, by over 2 eV, so levels may lie further from one edge or both than is given, and one just inside the true gap may be missed. The edges' error also passes into the formation energies of charged states, and of those with a shallow or localised carrier.", "Another form of this crystal is 2 meV per atom lower, so this one may be unstable to a distortion that this supercell can't hold."]}, "run_times": {"this_property": ["Our DFT code, r²SCAN single point (18 atoms, 36 k-points): 22 s on 4 vCPUs (Intel Xeon).", "Our DFT code, HSE06 single point with band energies (18 atoms, 36 k-points, bands at 3 k-points): 4.1 min on 16 vCPUs (Intel Xeon).", "Our DFT code, r²SCAN single point with band energies (18 atoms, 72 k-points, bands at 4 k-points): 38 s on 4 vCPUs (Intel Xeon).", "Our DFT code, r²SCAN DFPT Γ-point phonons, permittivity and Born charges with their ground state (18 atoms, 50 k-points, further k-points of its own for the field's response): 96 s on 16 vCPUs (Intel Xeon).", "pydefect, finite-size charge corrections, 9 runs: 2 to 3 s each on 4 vCPUs, summing to 24 s.", "Its runs, timed or not, include those on the perfect crystal, and any on an element, but not those behind its hull of competing phases."]}}